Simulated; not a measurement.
{"formula": "TaNb14In", "space_group": "P4/mmm", "property": "Bader charges", "method": {"name": "r²SCAN, with Bader's analysis of the density", "program": "our DFT code", "known_error": "In our tests on over 100 crystals, our DFT code's and VASP's mean charges of an element differed by 0.01 e in the median, and by about 0.3 e at most, in perchlorates, where our DFT code's match a calculation with all the electrons."}, "notes": ["Sites are numbered by element in the order of the structure's list, and are given only where an element's atoms differ by 0.05 e or more.", "A Bader charge is not an oxidation state: in a salt it's usually smaller, and in an alloy it also counts how the atoms share the space.", "Our own script averages the atoms' charges, and gives any maximum of the density on a bond between two like atoms of a non-metal or metalloid to those atoms.", "Electrons between the atoms, as in an electride, count as an atom's unless the density has a maximum there.", "The values leave out spin–orbit coupling."], "structure": {"cell": {"a": 6.632, "c": 6.637}, "sites": [["Ta", "1a", 0, 0, 0], ["Nb", "1b", 0, 0, 0.5], ["Nb", "1d", 0.5, 0.5, 0.5], ["Nb", "2e", 0, 0.5, 0.5], ["Nb", "2f", 0, 0.5, 0], ["Nb", "8r", 0.2438, 0.2438, 0.2571], ["In", "1c", 0.5, 0.5, 0]], "relaxed_in": "r²SCAN", "starting_structure": "a calculated one from the Alexandria database"}, "values": {"mean_charges_e": {"Ta": -0.12, "Nb": 0.06, "In": -0.78}, "charges_of_unlike_sites_e": {"Nb1": -0.08, "Nb2": 0.02, "Nb3": 0.07, "Nb4": 0.08, "Nb5": 0.09}, "mean_basin_volumes_Å3": {"Ta": 19.0, "Nb": 17.9, "In": 21.7}}, "ground_state": {"method": "r²SCAN", "program": "our DFT code", "energy_above_hull_meV_per_atom": 16, "magnetic_order": "none"}, "run_times": {"this_property": ["Our DFT code, r²SCAN single point with Bader charges (16 atoms, 686 k-points): 33 s on 16 vCPUs (AMD EPYC)."]}}